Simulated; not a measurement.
{"formula": "Cr6AlSi", "space_group": "Pm-3", "property": "Bader charges", "method": {"name": "r²SCAN, with Bader's analysis of the density", "program": "our DFT code", "known_error": "In our tests on over 100 crystals, our DFT code's and VASP's mean charges of an element differed by 0.01 e in the median, and by about 0.3 e at most, in perchlorates, where our DFT code's match a calculation with all the electrons."}, "notes": ["A Bader charge is not an oxidation state: in a salt it's usually smaller, and in an alloy it also counts how the atoms share the space.", "Our own script averages the atoms' charges, and gives any maximum of the density on a bond between two like atoms of a non-metal or metalloid to those atoms.", "Electrons between the atoms, as in an electride, count as an atom's unless the density has a maximum there.", "The remaining notes are on the crystal's structure and ground state.", "r²SCAN puts the magnetic metals Cr, Fe and Co too low in energy beside many of their compounds, so one that has been made can seem unstable, most of all where that element is among its competing phases.", "r²SCAN can give a metal moments that are too large, or that the real one lacks, and can choose the wrong order."], "caution": "The crystal's structure or ground state is in some doubt; see the notes after the results.", "structure": {"cell": {"a": 4.63}, "sites": [["Cr", "6f", 0.2549, 0, 0.5], ["Al", "1a", 0, 0, 0], ["Si", "1b", 0.5, 0.5, 0.5]], "relaxed_in": "r²SCAN", "starting_structure": "a calculated one from the Alexandria database"}, "values": {"mean_charges_e": {"Cr": 0.04, "Al": 0.75, "Si": -1.0}, "mean_basin_volumes_Å3": {"Cr": 12.3, "Al": 9.6, "Si": 15.7}}, "ground_state": {"method": "r²SCAN", "program": "our DFT code", "energy_above_hull_meV_per_atom": 101, "magnetic_order": "antiferromagnetic"}, "notes_on_the_results": {"notes": ["The remaining notes are on the crystal's structure and ground state.", "In its magnetic order, a distortion strains the crystal by up to 1.0%, which is averaged out in the structure that is given."]}, "run_times": {"this_property": ["Our DFT code, r²SCAN single point with Bader charges (8 atoms, 896 k-points, spin-polarised): 52 s on 16 vCPUs (AMD EPYC)."]}}